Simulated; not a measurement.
{"formula": "CaRuN3", "space_group": "P2/m", "property": "Bader charges", "method": {"name": "r²SCAN, with Bader's analysis of the density", "program": "our DFT code", "known_error": "In our tests on over 100 crystals, our DFT code's and VASP's mean charges of an element differed by 0.01 e in the median, and by about 0.3 e at most, in perchlorates, where our DFT code's match a calculation with all the electrons."}, "notes": ["Sites are numbered by element in the order of the structure's list, and are given only where an element's atoms differ by 0.05 e or more.", "A Bader charge is not an oxidation state: in a salt it's usually smaller, and in an alloy it also counts how the atoms share the space.", "Our own script averages the atoms' charges, and gives any maximum of the density on a bond between two like atoms of a non-metal or metalloid to those atoms.", "Electrons between the atoms, as in an electride, count as an atom's unless the density has a maximum there."], "structure": {"cell": {"a": 5.562, "b": 3.322, "c": 7.259, "beta": 108.75}, "sites": [["Ca", "2m", 0.1835, 0, 0.8144], ["Ru", "2n", 0.3202, 0.5, 0.1925], ["N", "1b", 0, 0.5, 0], ["N", "1e", 0.5, 0.5, 0], ["N", "2n", 0.2438, 0.5, 0.4215], ["N", "2n", 0.295, 0.5, 0.5953]], "relaxed_in": "r²SCAN", "starting_structure": "a calculated one from the Alexandria database"}, "values": {"mean_charges_e": {"Ca": 1.49, "Ru": 0.9, "N": -0.8}, "charges_of_unlike_sites_e": {"N1": -1.26, "N2": -1.44, "N3": -0.49, "N4": -0.55}, "mean_basin_volumes_Å3": {"Ca": 11.9, "Ru": 15.9, "N": 11.9}}, "ground_state": {"method": "r²SCAN", "program": "our DFT code", "energy_above_hull_meV_per_atom": 58, "magnetic_order": "none"}, "run_times": {"this_property": ["Our DFT code, r²SCAN single point with Bader charges (10 atoms, 700 k-points): 10 s on 16 vCPUs (AMD EPYC)."]}}